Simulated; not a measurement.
{"formula": "Sc4GaSnN", "space_group": "Cmcm", "property": "plasma frequency and Fermi velocity", "method": {"name": "r²SCAN", "program": "The DFT code and BoltzTraP2 26.3.1", "known_error": "In our tests on 28 metals, its plasma frequencies missed the measured ones by 13% in the median and were mostly too high, most of all in the magnets Fe and FeSn, at 1.7 and 2.6 times the measured."}, "notes": ["BoltzTraP2 interpolated the bands from 910 irreducible k-points. The sums over the Fermi surface are at 300 K, without spin–orbit coupling. The plasma frequency is Drude's, unscreened. All electrons are taken to have one mean free path λ, which isn't calculated. Correlations that make electrons heavier are left out."], "caution": "Some of these results are doubtful; see the notes after them.", "structure": {"cell": {"a": 6.102, "b": 14.727, "c": 6.107}, "sites": [["Sc", "4c", 0, 0.0873, 0.25], ["Sc", "4c", 0, 0.405, 0.25], ["Sc", "8d", 0.25, 0.25, 0], ["Ga", "4c", 0, 0.8868, 0.25], ["Sn", "4c", 0, 0.6049, 0.25], ["N", "4c", 0, 0.2488, 0.25]], "relaxed_in": "r²SCAN", "starting_structure": "a calculated one from the Alexandria database"}, "values": {"plasma_frequency_eV": 1.05, "rms_fermi_velocity_1e5_m_per_s": 3.05, "resistivity_times_mean_free_path_1e-16_ohm_m2": 148, "lowest_plasma_frequency_eV": 0.87, "highest_plasma_frequency_eV": 1.32, "resistivity_times_mean_free_path_along_best_axis_1e-16_ohm_m2": 101, "resistivity_times_mean_free_path_along_worst_axis_1e-16_ohm_m2": 196}, "ground_state": {"method": "r²SCAN", "program": "dft", "energy_above_hull_meV_per_atom": 42, "magnetic_order": "none"}, "notes_on_the_results": {"notes": ["The plasma frequency is 1.32 eV along b, 0.90 along a and 0.87 along c, with a root mean square of 1.05. On their own k-mesh, these sums have 0.088 states per eV and atom at the Fermi level.", "The resistivity times λ is 101 × 10⁻¹⁶ Ω m² along b, 189 along a and 196 along c, with a harmonic mean of 148.", "In this method it has few carriers, whose number rests on a slight overlap of the bands, so these figures are only rough.", "The remaining notes are on the crystal's structure and ground state.", "The ground state's bands, in r²SCAN, touch or overlap only slightly, and that functional can close a real gap."]}, "run_times": {"this_property": ["r²SCAN single point with band energies, 7 runs (14 atoms, 160 k-points): from 11 s (bands at 62 k-points) to 33 s (bands at 910 k-points) on 16 vCPUs (AMD EPYC), summing to 2.7 min.", "BoltzTraP2, band interpolation and Boltzmann transport, 4 runs (14 atoms, 7 bands): from 3 s (62 irreducible k-points) to 6 s (910 irreducible k-points) on 4 vCPUs (AMD EPYC), summing to 15 s.", "Together these used 45 vCPU-minutes."]}}